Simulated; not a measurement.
{"formula": "Ca3GaSn3", "space_group": "C2/m", "property": "orbital make-up of the electronic states", "method": {"name": "r²SCAN, with Löwdin's projections of the states", "program": "our DFT code", "known_error": "In our tests on 61 crystals, our DFT code and VASP agreed within 0.05 eV on a centre and 1 point on a share nine times in ten, but another choice of orbitals often changes a share by 10 to 60% of itself, and typically moves a centre by 0.1 eV, or by 0.3 for an early metal's d and 0.7 for a metal's p."}, "notes": ["Our DFT code projects the states on free atoms' orbitals, made orthogonal by Löwdin's method, and our own script averages over energy, so counts and shares are approximate.", "A shell's centre is the mean energy of the middle 80% of its filled states, over all its element's atoms, and its marks are the means around their 10% and 90% points. Its count includes its share of the bonds, so a formally empty shell has one too.", "Energies are from the Fermi level, and states are counted down to −17 eV. A shell may have gaps between its marks, so its centre is a mean and needn't be a level. Weight in a distant band can pull a mark far out, and the centre too.", "Densities of states are of both spins, and are converged to about 5%, except beside narrow peaks and in dips. Those at the Fermi level are averaged over about 0.1 eV, so beside a steep edge they take in its tail.", "The rest of the states lies in shells that aren't named, such as most elements' outer s, or in no orbital, as between the atoms. Most metals' empty p shells aren't projected on, so their neighbours' counts and shares take in part of that weight.", "The empty d shell of Ca is projected on for the shares, and not for the counts.", "The d shell of Ca is wide enough to take in part of the neighbours' states, so its weight at the Fermi level can be too high.", "These states are calculated without spin–orbit coupling, which would split Sn 5p."], "structure": {"cell": {"a": 11.537, "b": 4.74, "c": 15.023, "beta": 107.88}, "sites": [["Ca", "4i", 0.0157, 0, 0.3804], ["Ca", "4i", 0.1034, 0, 0.9229], ["Ca", "4i", 0.2245, 0, 0.2292], ["Ga", "4i", 0.2867, 0, 0.6125], ["Sn", "4i", 0.3515, 0, 0.4491], ["Sn", "4i", 0.3855, 0, 0.9234], ["Sn", "4i", 0.4926, 0, 0.7697]], "relaxed_in": "r²SCAN", "starting_structure": "a calculated one from the Alexandria database"}, "values": {"filled_shells": {"Ga 4s": {"electrons_per_atom": 1.3, "centre_eV": -6.66, "lower_mark_eV": -9.8, "upper_mark_eV": -2.3}, "Ga 4p": {"electrons_per_atom": 2.4, "centre_eV": -3.41, "lower_mark_eV": -8.2, "upper_mark_eV": -0.9}, "Sn 5s": {"electrons_per_atom": 1.5, "centre_eV": -7.46, "lower_mark_eV": -9.5, "upper_mark_eV": -3.5}, "Sn 5p": {"electrons_per_atom": 3.4, "centre_eV": -2.42, "lower_mark_eV": -5.7, "upper_mark_eV": -0.8}}, "states_at_the_fermi_level_per_eV_per_atom": 0.37, "mean_states_per_eV_per_atom_in_ranges_from_the_fermi_level": {"−1.5 to 0 eV": 0.37, "−0.3 to 0 eV": 0.3, "0 to 0.3 eV": 0.45, "0 to 1.5 eV": 0.52}, "shares_at_the_fermi_level_percent": {"Ca 3d": 38, "Sn 5p": 35, "Ga 4p": 10, "Ga 4s": 4, "Sn 5s": 4, "the rest": 10}, "states_at_the_fermi_level_per_eV_per_atom_of_its_element": {"Ca 3d": 0.32, "Ga 4s": 0.12, "Ga 4p": 0.25, "Sn 5s": 0.031, "Sn 5p": 0.29}}, "ground_state": {"method": "r²SCAN", "program": "our DFT code", "energy_above_hull_meV_per_atom": 46, "magnetic_order": "none"}, "notes_on_the_results": {"notes": ["Within 1.5 eV of the Fermi level the density of states, per eV and atom and averaged over about 0.1 eV, is highest (0.61) at the upper end of that range. Within 1.5 eV of the Fermi level it is lowest (0.26) at −0.30 eV."]}, "run_times": {"this_property": ["Our DFT code, r²SCAN single point with density of states, 2 runs (14 atoms, 8×8×8 k-mesh, 15×15×15 k-mesh for the density of states): 3.5 to 4.2 min each on 16 vCPUs (AMD EPYC).", "Of these, the runs added for the analysis of the shells (methods run: r²SCAN) used 56 vCPU-minutes.", "Of these, the runs added for the analysis of the Fermi level (methods run: r²SCAN) used 67 vCPU-minutes.", "A calculation may also rest on runs that weren't added for it."]}}